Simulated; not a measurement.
{"material": "amorphous La₇₄Al₁₅Zr₆Hf₅ oxide", "nominal_atomic_percent": {"Al": 5.87, "Hf": 1.96, "La": 28.96, "O": 60.86, "Zr": 2.35}, "how_its_cells_were_made": "The learned potential PET-MAD-S 1.6 cooled 6 melts of about 99 atoms (starting temperature 3500 to 4400 K) at 76 to 97 K/ps, with its pressure corrected to DFT's, to 45% of their starting temperature, and then to 300 K in a few ps. VASP, in r²SCAN+rVV10 without spin, then relaxed each glass's atoms and volume at 0 K. Springs kept the hot anions from pairing. So fast a quench leaves more disorder than a real glass has, and the composition may really crystallise or unmix.", "cell": "Number 2 of 6. One cell's values scatter about the glass's.", "atoms_in_the_cell": {"Al": 5, "Hf": 2, "La": 29, "O": 61, "Zr": 3}, "structure": {"method": "A learned potential's quench, last relaxed in r²SCAN+rVV10 by our DFT code.", "cubic_cell_side_angstrom": 11.617, "positions_angstrom": {"Al": [[4.74, 3.42, 2.56], [5.68, 10.53, 1.3], [5.48, 4.14, 6.01], [1.21, 1.98, 6.44], [6.33, 0.24, 10.14]], "Hf": [[0.12, 8.23, 4.35], [8.36, 4.07, 6.75]], "La": [[8.48, 0.85, 0.69], [9.8, 8.18, 0.75], [9.99, 5.22, 9.87], [0.15, 11.07, 1.74], [3.85, 1.05, 7.8], [2.59, 8.68, 1.6], [8.48, 6.67, 4.73], [2.9, 4.95, 8.22], [1.89, 2.44, 3.37], [8.42, 10.1, 3.51], [0.33, 5.53, 2.27], [3.36, 5.97, 4.16], [10.87, 11.27, 5.87], [1.32, 7.39, 10.2], [0.59, 11.07, 9.5], [9.94, 8.18, 7.78], [5.54, 7.4, 6.79], [9.82, 1.8, 8.9], [6.17, 1.31, 4.35], [4.1, 5.64, 0.36], [3.36, 10.65, 4.84], [3.72, 1.4, 0.21], [7.44, 10.89, 7.35], [7.93, 4.42, 1.44], [11.53, 5.02, 6.05], [5.97, 3.82, 9.5], [3.73, 9.75, 9.94], [9.65, 2.26, 4.16], [6.81, 7.84, 10.24]], "O": [[7.87, 2.13, 2.63], [1.75, 7.41, 3.44], [10.4, 0.02, 3.5], [8.53, 7.9, 2.56], [10.16, 5.78, 0.6], [6.54, 8.07, 4.36], [4.76, 3.38, 7.56], [1.07, 9.8, 5.44], [1.05, 9.52, 11.35], [6.26, 0.24, 0.27], [5.76, 6.21, 9.09], [7.09, 5.66, 3.11], [10.78, 6.48, 4.06], [5.91, 10.32, 9.41], [7.93, 0.66, 9.65], [0.29, 5.92, 8.82], [4.2, 5.5, 6.26], [4.21, 1.74, 2.65], [6.75, 6.31, 0.43], [9.47, 5.86, 7.21], [4.41, 7.16, 2.32], [0.2, 1.98, 5.03], [0.5, 8.98, 8.49], [5.23, 1.52, 9.73], [6.8, 5.41, 6.25], [9.31, 4.41, 4.94], [0.73, 7.23, 6.15], [7.51, 8.58, 7.59], [1.5, 1.71, 1.03], [6.14, 10.91, 2.95], [5.02, 3.74, 4.29], [11.14, 3.19, 2.23], [4.03, 10.57, 0.65], [5.32, 0.02, 6.25], [8.31, 3.77, 8.8], [3.25, 4.33, 2.23], [2.69, 0.32, 9.99], [3.71, 4.13, 10.22], [2.99, 7.49, 8.4], [9.67, 2.5, 6.77], [1.71, 6.42, 0.65], [3.61, 8.4, 5.67], [11.44, 8.82, 2.39], [2.89, 10.37, 7.67], [9.93, 8.95, 5.25], [0.5, 0.91, 7.64], [9.78, 10.79, 7.89], [9.26, 2.93, 11.56], [1.41, 4.57, 4.25], [2.17, 10.73, 2.91], [2.66, 1.24, 5.68], [3.69, 7.84, 11.11], [6.88, 2.87, 6.04], [11.49, 3.32, 10.06], [10.85, 0.7, 11.26], [6.46, 9.0, 0.89], [8.22, 0.11, 5.26], [9.32, 10.42, 1.24], [9.22, 7.61, 10.02], [1.53, 3.53, 7.11], [5.65, 3.66, 1.05]], "Zr": [[6.43, 7.45, 2.36], [2.04, 8.6, 7.01], [11.37, 2.57, 0.24]]}}, "density": {"method": "The volume that VASP's r²SCAN+rVV10 gave after the learned potential's quench.", "known_error": "It was 4% from the measured density (root mean square) in 45 oxide glasses and dense films.", "g_per_cm3": 6.11}, "thermal_conductivity": {"method": "Calculated by the harmonic theory of Allen and Feldman, in r²SCAN+rVV10 without spin, by our plane-wave PAW DFT code. That relaxed the cell's atoms again at its volume, to 0.003 eV/Å, and found its force constants by perturbation theory, at 500 eV and Γ. They were interpolated to 4×4×4 wavevectors, with the long-ranged forces of the Born charges. A mode's diffusivity sums its couplings to the others by the heat flux, and we gave that sum's delta function a Gaussian's standard deviation of 0.86 meV, which is four spacings of the lower half of the modes. The modes have Bose–Einstein statistics, and the structure is frozen at every temperature. Anharmonicity, the long free paths of sound waves, any electrons' heat and a film's interfaces are left out.", "known_error": "It usually reads low, and it failed its check on films. For about 55 bulk oxide glasses at room temperature, it gave a median 0.8 of the measured value, and 0.65 to 1.1 for eight in ten. About a quarter of those were measured as diffusivities, which we multiplied by our own heat capacities. For 19 oxide and nitride films the median was 0.8 too, but that range was 0.5 to 1.6, and it predicted the changes between one laboratory's films no better than assuming none. In–Zn and In–Ga–Zn oxides read 0.45 to 0.75, and no oxide of Hf or Zr could be checked. Other temperatures are nearly unchecked, and the cold values can be much lower still, as Si₃N₄'s was at 100 K.", "cautions": ["Some of these results are doubtful; see the notes after them."], "at_300_k_w_per_m_k": 0.784, "along_x_y_and_z_at_300_k_w_per_m_k": [0.751, 0.799, 0.802], "by_temperature_w_per_m_k": {"100 K": 0.448, "150 K": 0.59, "200 K": 0.683, "250 K": 0.744, "300 K": 0.784, "400 K": 0.832, "500 K": 0.857, "600 K": 0.871}, "notes_on_the_results": {"cautions": ["In this cell, some interpolated modes away from Γ are imaginary, and are left out."]}}, "dielectric_response": {"method": "Perturbation theory in r²SCAN+rVV10 by our DFT code, on a shifted 2×2×2 mesh, with the ions' part from the harmonic modes at Γ. One soft mode can dominate that part in a cell.", "known_error": "These weren't themselves checked against measurements. In 356 oxide cells both constants were a median 2% above those of a method in VASP, whose static constant erred by about 25% against measured oxides. That one was 1.6 to 1.8 times too high for five of nine films with much La or Zr, and only 0.4 to 0.6 of the four highest measured constants, those of Nb₂O₅, SrTa₂O₆, LaLuO₃ and a bismuth borate.", "electronic_dielectric_constant": 4.19, "static_dielectric_constant": 30.3, "mean_born_charges_e": {"Al": 2.69, "Hf": 4.79, "La": 4.09, "O": -2.55, "Zr": 4.69}}, "run_times": ["r²SCAN+rVV10 relaxation, perturbation theory with a field and Allen–Feldman sums in our DFT code (100 atoms): 733 s on 16 vCPUs (AMD EPYC)."]}